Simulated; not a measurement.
{"formula": "RbAmTe4", "space_group": "P4/nbm", "property": "Bader charges", "method": {"name": "r²SCAN+rVV10, with Bader's analysis of the density", "program": "our DFT code", "known_error": "In our tests on over 100 crystals, our DFT code's and VASP's mean charges of an element differed by 0.01 e in the median, and by about 0.3 e at most, in perchlorates, where our DFT code's match a calculation with all the electrons."}, "notes": ["A Bader charge is not an oxidation state: in a salt it's usually smaller, and in an alloy it also counts how the atoms share the space.", "Our own script averages the atoms' charges, and gives any maximum of the density on a bond between two like atoms of a non-metal or metalloid to those atoms.", "Electrons between the atoms, as in an electride, count as an atom's unless the density has a maximum there.", "The values leave out spin–orbit coupling.", "The remaining notes are on the crystal's structure and ground state.", "Nearly all the compounds of Am from which the hull is built are copies of like elements' compounds, so a missing competing phase is likelier than usual.", "A partly filled 5f shell has several states in r²SCAN, and a calculation can end in one that is up to 0.1 eV per atom above the lowest, with another gap and another ranking of the magnetic orders. In our tests, r²SCAN's volumes for metals with moments on americium ran from 4 to 15% too large. In our tests against measurement, r²SCAN bound trivalent americium too weakly, by about 0.8 eV for each Am atom, and tetravalent by 0.4. So it can make americium divalent where it really isn't.", "The ground state's moments on americium are the spins alone, without the orbital moments that spin–orbit coupling brings. In trivalent americium, the usual kind, the orbital moment cancels the spin, so americium may really have no moment.", "DFT can miss strong correlation in the 5f bands of americium, so the real states at the Fermi level may be quite different.", "r²SCAN+rVV10 can give a metal moments that are too large, or that the real one lacks, and can choose the wrong order."], "caution": "The crystal's structure or ground state is in some doubt; see the notes after the results.", "values": {"mean_charges_e": {"Rb": 0.79, "Am": 1.44, "Te": -0.56}, "mean_basin_volumes_Å3": {"Rb": 29.9, "Am": 22.7, "Te": 40.7}}, "structure": {"origin_choice": 2, "cell": {"a": 6.822, "c": 9.26}, "sites": [["Rb", "2a", 0.25, 0.25, 0], ["Am", "2b", 0.25, 0.25, 0.5], ["Te", "8m", 0.1053, 0.8947, 0.2886]], "relaxed_in": "r²SCAN+rVV10", "starting_structure": "a guess, made by putting other elements into another crystal's structure, with its cell estimated from like compounds, by learned potentials and a fit to DFT's volumes"}, "ground_state": {"method": "r²SCAN+rVV10", "program": "our DFT code", "energy_above_hull_meV_per_atom": 4, "magnetic_order": "ferromagnetic", "kind_of_order_is_decided_in_this_method": false}, "notes_on_the_results": {"notes": ["The remaining notes are on the crystal's structure and ground state.", "The magnetic order is undecided, since the lowest states are too close to rank with confidence.", "Spin–orbit coupling takes the ground state's density of states at the Fermi level from 0.47 to 0.81 per eV per atom. So large a change may come from a sharp peak, and is then unreliable."]}, "run_times": {"this_property": ["Our DFT code, r²SCAN+rVV10 single point with Bader charges (12 atoms, 200 k-points, spin-polarised): 2.2 min on 16 vCPUs (Intel Xeon)."]}}